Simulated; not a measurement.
{"title": "A matched pair for the selective deposition of Al₂O₃: Al(iBu)₃, with BuSH as the inhibitor, on W(110) and on Si₃N₄", "precursor": "Al(iBu)₃ [triisobutylaluminium]", "inhibitor": "BuSH [butanethiol]", "co-reactant": "H₂O [water]", "series": ["Selective deposition: each precursor, after BuSH [butanethiol], on two surfaces. The first is bare W(110), and the second is amorphous Si₃N₄ with 4.3 NH₂ and 4.3 NH per nm²"], "method": "Plane-wave PAW DFT, on periodic slabs. Learned potentials quenched any glass and proposed the poses and paths, and r²SCAN+rVV10 refined the lowest, so it gives the structures, bond lengths and charges. The other functionals' energies are single points on those structures, with hybrids only where the slab has a gap. A lower pose or path may exist, and only a few sorts of first reaction were searched. On a layer those were up to three sorts at what is left of the surface, and one attack on the inhibitor.", "known_errors": "Such calculations failed our test of whether they predict a measured selectivity. A kinetic rule, which we fixed beforehand, turned their energies into a call of growth on one surface, on the other, or with no selectivity. It was right for 22 of 50 published cases (44%), where always saying “no selectivity” is right for 25. Of the 25 selective cases it got 6 and had 3 backwards, and it called 9 of the other 25 selective. Where all the functionals agreed it was right for 19 of 38. On 24 further cases it got 11, as does that same guess. This tests the slabs, the energies and that rule together, and says nothing of any one energy's accuracy. The simpler comparisons of rates that are given here weren't tested themselves, and neither they nor the methods' agreement should be read as a forecast of whether or where a film grows. Each surface is one small, ideal patch, which is taken to stay as it is. A rate is that of the most reactive site that was found, however scarce, so a face with few such sites can seem as reactive as one with many. Steps, grain boundaries, dirt, later reactions, the precursor's decomposition in the gas and the growth of nuclei are left out, so a ratio of first steps' rates isn't a film's selectivity. This method's transition states missed our check against measurements: r²SCAN+rVV10 put 18 of 19, mostly of small molecules on silicon and metals, lower against the gas than experiments do, and was off by 0.38 eV on average (76% of their mean size, or 3.7 decades in a rate at 250 °C), and rev-vdW-DF2 by 0.30 eV (59%). A second check judged r²SCAN+rVV10's mean errors by pass marks that we fixed beforehand. Its measurements are mostly of small molecules, and its desorptions mostly of weakly bound ones, near 200 K. The 55 free-energy barriers to desorption from metals were 22% off, mostly too high, which passes, but is no better than guessing one value for all (rev-vdW-DF2 was 30% off, mostly too low, and misses). Without Au and Ag r²SCAN+rVV10's error is 32%, which would miss. The 31 on bare oxides and graphite were 18% off, which passes (rev-vdW-DF2 was 29% off, and misses). The 20 prefactors of desorption were 1.5 decades off, mostly too high, which only just passes, but is no better than guessing one value for all. The 16 free-energy barriers to a first reaction on metals were 26% off, mostly too low, which misses (rev-vdW-DF2 was 26% off, mostly too low, and misses). The 14 free-energy barriers to a layer's decomposition on metals were 51% off, mostly too high, which misses, and is no better than guessing one value for all (rev-vdW-DF2 was 50% off, and misses). The worst was four times too high, in a perfect layer that left its fragments no free site, and 3 more layers gave no value. The 10 chances that a precursor reacts at a collision were 4.2 decades off, too high in 8, which misses, and is no better than guessing one value for all (rev-vdW-DF2 was 4.0 decades off, too high in 8, and misses). About half of those references are our estimates from the dose that saturates a face, whereas the calculation is for its best site. The 12 chances that H₂ or CH₄ reacts at a collision with a metal were 1.6 decades off, too high in 12, which passes (rev-vdW-DF2 was 1.0 decades off, too high in 10, and passes). The 43 full layers' densities were 27% off, which misses. On metals the outcome was right for 42 of 43 molecules that react on heating, and 18 of 27 that leave whole, which misses. Another 5 of its slowest cases hadn't ended. No rate was checked for a precursor of Mo, Ru or Hf, on a native oxide, or for any precursor on a layer. The Si₃N₄ slab isn't in its lowest form. The values here count from the slab as it was prepared, unless they say otherwise.", "definitions": "Energies are electronic ones, in eV, with no zero-point term. A binding energy, a top and a reaction energy count from the surface and the molecule apart, and are negative where they lie lower. A reaction's top is its highest saddle, or what stands in for one, and its products may lie higher still. Its barrier is that top above the whole molecule's bound state, as it's given. No barrier was searched between that state and the gas or a path's start, so the desorption barrier is taken as the binding's size. A reaction's values are those of the site where its path was followed, and its product may lie lower at another. A table of the fastest reaction's rates takes each method's own fastest at each temperature. But on a layer each reaction's way in from the gas was followed too, and gives the top where it's the harder step. A layer's loss counts from the intact layer, with any co-reactant apart. It's that of one of the better-held molecules, so a weaker one may go sooner, and the last ones later. A method that has no value for it is given r²SCAN+rVV10's in the fates. Those and the uptakes are a freshly dosed layer's, before any co-reactant. A star marks what is bound to the surface, and ·H a molecule or ligand that has taken up a hydrogen.", "rates": {"about": "Rates are by transition-state theory, from each named method's energies on r²SCAN+rVV10's structures, with a value for each temperature. The spread is the range of the methods' logarithms. rev-vdW-DF2 and optB88-vdW are close kin, so their agreement shows little. Gases are ideal, with their translation, rigid rotation, symmetry number and spin. Calculated vibrations are r²SCAN+rVV10's harmonic ones, of the whole molecule and of the surface's light atoms that it engages. A small imaginary one counts as real, and any under 50 cm⁻¹ is raised to that. Estimated vibrations come from a rule of ours, which turns a gas's rigid motions into soft vibrations and is fitted to calculated ones, so their prefactors are only typical ones. On 919 calculated states, most of them outside that fit, it misses the free energy's thermal part by 12% on average (about 13-fold in a rate at 280 °C), and by far more with bulky ligands, so it's shifted to match a like calculated state where there is one. For a bulky precursor that is bonded or reacting on an insulator's layer, that shift instead comes from fits of ours to how tightly its structure is held, made on about 4,000 calculated states. With each face left out in turn, they miss those states' thermal part by 5% on average (about threefold in a rate at 250 °C). They're less sure in the most crowded states, and at a top that is no saddle. On a conductor's layer the same fits are used, and are less sure, since they were made on insulators. They're corrected there by half of their mean miss on the clean face, for that precursor or else for others. Every site is taken to cover 0.2 nm², to match the calculated one, to ignore its neighbours and to trap each molecule that strikes it while it's empty. Desorption follows from that by detailed balance. “At once” marks a constant over kT/h, about 10¹³ s⁻¹, where this theory fails and no spread is given. A reaction's rate is how fast an unreacted site is converted for good, if that were its only reaction. A product can fall back until its by-product leaves, or until a further step uses it up, which is assumed to take a second. Only the time that a site spends unreacted is counted, so a rate can exceed that step's. A reaction with no barrier, whose product lies below the bound molecule, is taken straight from the gas, with no wait as that molecule, so its rate is an upper limit. A layer's group that leaves as a molecule counts as lost only once it's in the gas. An H atom that splits off an arriving molecule on a metal is assumed not to return. The rate includes the wait for a molecule, so it can't exceed the collisions, and methods that all reach that limit may still differ on the barrier. Tunnelling, other conformers and a weakly bound molecule's free gliding are left out, so the spread isn't the whole error. These are single steps on an ideal face, and not rates of growth.", "celsius": [150, 250, 350], "pressures_Pa": {"precursor": 10, "inhibitor": 100, "co-reactant": 100}}, "surfaces": {"W(110)": {"is": "bare W(110)", "work_function_eV": {"r²SCAN+rVV10": 4.99}}, "Si₃N₄": {"is": "amorphous Si₃N₄ with 4.3 NH₂ and 4.3 NH per nm²", "note": "This is one patch of 1.2 nm² of one glass, whose sites differ from each other and from other patches'. Its top has tetrahedra that share an edge, which may be unusually reactive.", "slab's_band_edges_from_the_vacuum_eV": {"r²SCAN+rVV10": {"highest_filled": -4.53, "lowest_empty": -0.76}, "HSE06-D3(BJ)": {"highest_filled": -5.15, "lowest_empty": -0.75}}}}, "precursor_on_the_clean_surfaces": {"W(110)": {"cell": "1.48 nm², 84 atoms before the gas, 3×3 k-points and 510 eV", "whole_molecule": {"held_by": "3 bonds between its Al and the face's W and 3 bonds between its C and the face's W", "shortest_distances_Å": {"its Al to the face's W": 2.71, "its C to the face's W": 2.57}, "its_most_stretched_bond": "C–H, by 5%", "bader_charge_of_the_bound_molecule_e": -0.1, "binding_energy_eV": {"r²SCAN+rVV10": -3.1, "rev-vdW-DF2": -2.59, "optB88-vdW": -2.54, "spread": "0.56 eV (18%)"}, "vibrations": "calculated", "desorption": {"log10_prefactor_per_second_at_250_C": 21.2, "log10_rate_constant_per_second": {"r²SCAN+rVV10": [-16.5, -9.2, -4.4], "rev-vdW-DF2": [-10.4, -4.4, -0.3], "optB88-vdW": [-9.8, -3.8, 0.2], "spread": [6.7, 5.4, 4.6]}}}, "fastest_reaction_by_r²SCAN+rVV10_at_250_C": {"equation": "Al(iBu)₃ → C₁₂H₂₆Al* + H*, by C–H scission", "doubts": ["Some of these results are doubtful; see the notes after them."], "sort": "scission of one of its C–H bonds", "lengths_at_its_top_Å": {"C–H, parting": 1.62}, "reaction_energy_eV": {"r²SCAN+rVV10": -4.13, "rev-vdW-DF2": -3.55, "optB88-vdW": -3.4, "spread": "0.73 eV (18%)"}, "vibrations": "calculated and estimated", "log10_prefactor_per_second_at_250_C": 13.5, "notes_on_the_results": {"doubts": ["Its reaction energy is that of a lower form of the product, to which no way was calculated."]}}, "other_reactions": [{"equation": "Al(iBu)₃ → Al(iBu)₂* + iBu*", "r²SCAN+rVV10": {"reaction_energy_eV": -3.81}}]}, "Si₃N₄": {"cell": "2.33 nm², 210 atoms before the gas, 1×1 k-points and 510 eV", "whole_molecule": {"held_by": "1 bond between its Al and the face's N", "shortest_distances_Å": {"its Al to the face's N": 2.02}, "bader_charge_of_the_bound_molecule_e": -0.02, "binding_energy_eV": {"r²SCAN+rVV10": -1.98, "rev-vdW-DF2": -1.78, "optB88-vdW": -2.12, "HSE06-D3(BJ)": -2.15, "ωB97M-V": -2.09, "spread": "0.37 eV (19%)"}, "vibrations": "calculated", "desorption": {"log10_prefactor_per_second_at_250_C": 20.0, "log10_rate_constant_per_second": {"r²SCAN+rVV10": [-2.4, 1.9, 4.8], "rev-vdW-DF2": [0.0, 3.8, 6.4], "optB88-vdW": [-4.1, 0.5, 3.7], "HSE06-D3(BJ)": [-4.5, 0.2, 3.4], "ωB97M-V": [-3.7, 0.9, 3.9], "spread": [4.5, 3.6, 3.0]}}}, "fastest_reaction_by_r²SCAN+rVV10_at_250_C": {"equation": "N–H* + Al(iBu)₃ → N–Al(iBu)₂* + isobutane", "doubts": ["Some of these results are doubtful; see the notes after them."], "sort": "exchange of its iBu with the face's N–H", "lengths_at_its_top_Å": {"N–H, parting": 1.44, "H–N, forming": 1.24, "N–Al, forming": 1.97}, "reaction_energy_with_the_by_product_in_the_gas_eV": {"r²SCAN+rVV10": -2.49, "rev-vdW-DF2": -2.29, "optB88-vdW": -2.5, "HSE06-D3(BJ)": -2.59, "ωB97M-V": -2.5, "spread": "0.30 eV (12%)"}, "the_same_with_the_product_settled_to_a_lower_form_which_the_rates_do_not_use_eV": {"r²SCAN+rVV10": -2.6, "rev-vdW-DF2": -2.4, "optB88-vdW": -2.63, "HSE06-D3(BJ)": -2.69, "ωB97M-V": -2.63, "spread": "0.29 eV (11%)"}, "desorption_barrier_of_the_by_product_eV": {"r²SCAN+rVV10": 0.41, "rev-vdW-DF2": 0.39, "optB88-vdW": 0.55, "HSE06-D3(BJ)": 0.48, "ωB97M-V": 0.47, "spread": "0.16 eV (39%)"}, "vibrations": "calculated", "log10_prefactor_per_second_at_250_C": 10.7, "notes_on_the_results": {"doubts": ["Its top is that of an earlier step, on the one way that DFT traced back from its path's start, and another way might be lower."]}}}}, "inhibitor_on_the_clean_surfaces": {"W(110)": {"cell": "1.13 nm², 64 atoms before the gas, 3×3 k-points and 510 eV", "whole_molecule": {"held_by": "2 bonds between its S and the face's W", "shortest_distances_Å": {"its S to the face's W": 2.42}, "bader_charge_of_the_bound_molecule_e": -0.22, "binding_energy_eV": {"r²SCAN+rVV10": -2.16, "rev-vdW-DF2": -1.87, "optB88-vdW": -1.83, "spread": "0.33 eV (15%)"}, "vibrations": "calculated", "desorption": {"log10_prefactor_per_second_at_250_C": 18.3, "log10_rate_constant_per_second": {"r²SCAN+rVV10": [-6.5, -1.8, 1.4], "rev-vdW-DF2": [-3.0, 1.1, 3.8], "optB88-vdW": [-2.5, 1.5, 4.2], "spread": [4.0, 3.3, 2.8]}}}, "fastest_reaction_by_r²SCAN+rVV10_at_250_C": {"equation": "BuSH → SBu* + H*, by S–H scission", "doubts": ["Some of these results are doubtful; see the notes after them."], "sort": "scission of its S–H bond", "bader_charge_of_the_gas's_atoms_at_its_end_e": -1.09, "vibrations": "calculated", "notes_on_the_results": {"doubts": ["No barrier was found on the path to its product, so its rate is an upper limit."]}}, "other_reactions": [{"equation": "BuSH → C₄H₉* + S* + H*, in which further bonds part too", "doubts": ["Some of these results are doubtful; see the notes after them."], "notes_on_the_results": {"doubts": ["Bonds other than its own changed too, and the energies include that.", "A path with a saddle 0.62 eV lower was passed over, for its poorer product or its other stages.", "Its reaction energy is that of a lower form of the product, to which no way was calculated."]}}]}, "Si₃N₄": {"whole_molecule": {"held_by": "1 hydrogen bond between its H and the face's N and 1 hydrogen bond between its S and the face's H", "shortest_distances_Å": {"its H to the face's N": 2.03, "its S to the face's H": 2.5}, "bader_charge_of_the_bound_molecule_e": -0.04, "binding_energy_eV": {"r²SCAN+rVV10": -0.77, "rev-vdW-DF2": -0.71, "optB88-vdW": -0.87, "HSE06-D3(BJ)": -0.88, "ωB97M-V": -0.77, "spread": "0.17 eV (22%)"}, "vibrations": "calculated", "desorption": {"log10_prefactor_per_second_at_250_C": 17.4, "log10_rate_constant_per_second": {"r²SCAN+rVV10": [9.4, 10.9, 11.9], "rev-vdW-DF2": [10.1, 11.5, 12.4], "optB88-vdW": [8.2, 9.9, 11.1], "HSE06-D3(BJ)": [8.0, 9.8, 11.0], "ωB97M-V": [9.4, 10.9, 11.9], "spread": [2.1, 1.7, 1.4]}}}, "fastest_reaction_by_r²SCAN+rVV10_at_250_C": {"equation": "NH₂* + BuSH → SBu* + NH₃", "sort": "condensation of its S–H with the face's N–H group", "lengths_at_its_top_Å": {"S–H, parting": 2.42, "H–N, forming": 1.02, "Si–S, forming": 2.84}, "reaction_energy_with_the_by_product_in_the_gas_eV": {"r²SCAN+rVV10": -0.19, "rev-vdW-DF2": -0.22, "optB88-vdW": -0.29, "HSE06-D3(BJ)": -0.34, "ωB97M-V": -0.2, "spread": "0.15 eV (79%)"}, "the_same_with_the_product_settled_to_a_lower_form_which_the_rates_do_not_use_eV": {"r²SCAN+rVV10": -0.32, "rev-vdW-DF2": -0.33, "optB88-vdW": -0.42, "HSE06-D3(BJ)": -0.46, "ωB97M-V": -0.36, "spread": "0.14 eV (44%)"}, "desorption_barrier_of_the_by_product_eV": {"r²SCAN+rVV10": 0.54, "rev-vdW-DF2": 0.51, "optB88-vdW": 0.57, "HSE06-D3(BJ)": 0.56, "ωB97M-V": 0.55, "spread": "0.06 eV (11%)"}, "vibrations": "calculated", "log10_prefactor_per_second_at_250_C": 11.6}, "other_reactions": [{"equation": "BuSH → SBu* + H*, by S–H scission, opening one of the face's Si–N bonds", "notes_on_the_results": {"doubts": ["At 250 °C its product mostly falls back."]}}]}}, "inhibitor_layers": {"W(110)": {"form": "a layer of C₄H₉S from BuSH, held by S–W bonds (BuSH → C₄H₉S* + ½ H₂)", "molecules_in_the_cell": 9, "molecules_per_nm2": 6.1, "height_Å": 8.1, "bonds_to_the_face": {"S–W": {"for_each_molecule": 2.9, "mean_Å": 2.48}}, "share_of_the_face_hidden_from_above": 0.99, "widest_opening_from_above_Å": 0.4, "widest_opening_with_one_missing_Å": 3.0, "energy_of_adding_the_first_eV": {"r²SCAN+rVV10": -2.84, "rev-vdW-DF2": -2.58, "optB88-vdW": -2.56, "spread": "0.28 eV (10%)"}, "loss_by_heat": {"equation": "C₄H₉S* → C₄H₉* + S*", "doubts": ["Some of these results are doubtful; see the notes after them."], "vibrations": "calculated and estimated", "notes_on_the_results": {"doubts": ["By r²SCAN+rVV10 at 250 °C its product mostly falls back, so its rate of crossing is an upper limit on its decomposing by this path.", "In C₄H₉S* → C₄H₉* + S* nothing was followed to the gas. Its products were reached by no joined path, and may still lie far above their lowest places. So the molecule may decompose nearly as fast as it crosses that top.", "Its reaction energy is that of a lower form of the product, to which no way was calculated.", "The layer is crowded, in that its weakest molecule gains 0.6 eV less than a lone one in r²SCAN+rVV10. Any one molecule's loss can relieve that, so a fast loss may only thin the layer."]}}, "loss_by_H₂O": {"equation": "C₄H₉S* + H₂O → BuSH + OH*", "doubts": ["Some of these results are doubtful; see the notes after them."], "note": "In r²SCAN+rVV10 its top is crossed far faster than this, and the rate is set by the escape of what leaves.", "vibrations": "calculated", "notes_on_the_results": {"doubts": ["This is of H₂O's binding. The face has rearranged under the bound molecule, in that 1 of its W–S bonds parted. The binding includes that, and no barrier to it was searched for.", "The layer is crowded, in that its weakest molecule gains 0.6 eV less than a lone one in r²SCAN+rVV10. Any one molecule's loss can relieve that, so a fast loss may only thin the layer."]}}}, "Si₃N₄": {"height_Å": 4.0, "bonds_to_the_face": {"S–Si": {"for_each_molecule": 1.0, "mean_Å": 2.16}}, "share_of_the_face_hidden_from_above": 0.75, "widest_opening_with_one_missing_Å": 5.9, "face's_protons_left_in_the_cell": {"N–H": 9}, "energy_of_adding_the_first_eV": {"r²SCAN+rVV10": -0.42, "rev-vdW-DF2": -0.42, "optB88-vdW": -0.54, "HSE06-D3(BJ)": -0.61, "ωB97M-V": -0.45, "spread": "0.19 eV (45%)"}, "notes_on_the_results": {"doubts": ["By r²SCAN+rVV10 this form wouldn't be taken up in 100 s at 100 Pa and then stay for a second, between 100 and 300 °C, so the layer may not form."]}}}, "precursor_on_a_full_layer": {"W(110)": {"note": "These take the layer as given, though r²SCAN+rVV10 doesn't show it to stay at 150 or 250 or 350 °C.", "cell": "1.48 nm², with 210 atoms in the slab and its layer, 2×2 k-points and a cutoff of 510 eV", "whole_molecule": {"held_by": "no bond or hydrogen bond, going by distances", "shortest_distances_Å": {"its Al to an inhibitor's H": 2.88}, "height_of_its_Al_above_the_undisturbed_layer's_highest_heavy_atom_Å": 3.4, "bader_charge_of_the_bound_molecule_e": 0.01, "binding_energy_eV": {"r²SCAN+rVV10": -0.54, "rev-vdW-DF2": -0.49, "optB88-vdW": -0.77, "spread": "0.28 eV (52%)"}, "vibrations": "estimated", "desorption": {"log10_rate_constant_per_second": {"r²SCAN+rVV10": ["at once", "at once", "at once"], "rev-vdW-DF2": ["at once", "at once", "at once"], "optB88-vdW": [11.6, "at once", "at once"]}}}}, "Si₃N₄": "It wasn't calculated, since this layer isn't shown to stay at any of these temperatures, by any of the methods."}, "precursor_on_a_layer_with_one_molecule_missing": {"W(110)": {"note": "These take the layer as given, though r²SCAN+rVV10 doesn't show it to stay at 150 or 250 or 350 °C.", "cell": "1.48 nm², with 196 atoms in the slab and its layer, 2×2 k-points and a cutoff of 510 eV", "whole_molecule": {"held_by": "no bond or hydrogen bond, going by distances", "shortest_distances_Å": {"its H to an inhibitor's H": 2.19}, "height_of_its_Al_above_the_undisturbed_layer's_highest_heavy_atom_Å": 3.1, "bader_charge_of_the_bound_molecule_e": 0.01, "binding_energy_eV": {"r²SCAN+rVV10": -0.72, "rev-vdW-DF2": -0.65, "optB88-vdW": -1.01, "spread": "0.36 eV (50%)"}, "vibrations": "estimated", "desorption": {"log10_rate_constant_per_second": {"r²SCAN+rVV10": [12.2, "at once", "at once"], "rev-vdW-DF2": ["at once", "at once", "at once"], "optB88-vdW": [8.7, 10.8, 12.1]}}}, "fastest_reaction_by_r²SCAN+rVV10_at_250_C": {"equation": "Al(iBu)₃ → C₁₂H₂₆Al* + H*, by C–H scission", "doubts": ["Some of these results are doubtful; see the notes after them."], "sort": "scission of one of its C–H bonds", "lengths_at_its_top_Å": {"C–H, parting": 1.61}, "reaction_energy_eV": {"r²SCAN+rVV10": 0.04, "rev-vdW-DF2": 0.33, "optB88-vdW": -0.09, "spread": "0.42 eV"}, "vibrations": "estimated", "log10_prefactor_per_second_at_250_C": 10.4, "notes_on_the_results": {"doubts": ["By r²SCAN+rVV10 at 250 °C its H could return within a second, so its rate holds only if that H is carried off.", "Its saddle wasn't followed down to the reactants and the products.", "The search met a form of the layer that lies 0.20 eV below the one that it was given, and its energies count from that."]}}, "notes_on_the_results": {"doubts": ["The search met a form of the layer that lies 0.20 eV below the one that it was given, and its energies count from that."]}}, "Si₃N₄": "It wasn't calculated, since this layer isn't shown to stay at any of these temperatures, by any of the methods."}, "comparison": {"about": "These are calculated steps on ideal slabs, and no forecast of whether or where a film grows, even where the methods agree. A rule that we built on such steps called 22 of 50 published cases of selective deposition rightly (44%), where always saying “no selectivity” gets 25. What follows comes from the same states as the rates above. The precursor's uptake is how often an empty site gains it for at least a second. Where the bound molecule stays that long, every collision is assumed to count, less any that a calculated saddle before that state turns back. Otherwise it's the collisions times the chance of its likeliest reaction that leaves its central atom there. It has a range where a product can fall back or carry that atom off, or where the whole molecule, if it ignored its neighbours, would fill most sites but leaves within a second, as the further step that uses that state up takes a second or no time. Where r²SCAN+rVV10 has a by-product leave within that second, its calculated exit is the further step, and gives no range. By our own criterion the inhibitor stays where a lone molecule takes the layer's form within 100 s at 100 Pa, and then can't return to the gas within a second. A form that loses an H to a metal, or an acidic one to a bare metallic nitride's N or a metal's adsorbed O (whose hop to the metal is assumed), stays instead unless it's over 0.2 eV uphill in free energy, with that H adsorbed or gone as H₂ at 0.1 Pa, and always where we lack the H's energy. The layer is then taken to be complete, unless heat removes one of its molecules, or takes one over the top of a scission on a metal (other than a β hydrogen's), within a second, which may only thin it, and the precursor then has no rate. Nor has it where a form that wouldn't last crosses such a top, or loses one of two fragments other than H, sooner than it returns to the gas. Otherwise, where no form stays the surface is taken to be clean, though a few molecules may still break there, and where only another form does, whose layer wasn't calculated, the precursor has no rate. A layer is full by our own cut-off on what a further molecule gains, and a missing molecule's site is as it was before the inhibitor came. Further bonds, cross-links and reactions of a molecule's leftover ligands are left out, and only a few sorts of loss were searched. A form that has given off a by-product is assumed not to return, though on a hydroxylated oxide it might, by taking a neighbouring OH's proton.", "the_inhibitor's_fate": {"W(110)": {"r²SCAN+rVV10": ["thins or decomposes", "thins or decomposes", "thins or decomposes"], "rev-vdW-DF2": ["thins or decomposes", "thins or decomposes", "thins or decomposes"], "optB88-vdW": ["thins or decomposes", "thins or decomposes", "thins or decomposes"]}, "Si₃N₄": {"r²SCAN+rVV10": ["reacts too slowly to stay", "reacts too slowly to stay", "reacts too slowly to stay"], "rev-vdW-DF2": ["reacts too slowly to stay", "reacts too slowly to stay", "reacts too slowly to stay"], "optB88-vdW": ["reacts too slowly to stay", "reacts too slowly to stay", "reacts too slowly to stay"], "HSE06-D3(BJ)": ["reacts too slowly to stay", "reacts too slowly to stay", "reacts too slowly to stay"], "ωB97M-V": ["reacts too slowly to stay", "reacts too slowly to stay", "reacts too slowly to stay"]}}, "log10_of_the_precursor's_uptake_on_W(110)_over_that_on_Si₃N₄": {"without the inhibitor": {"r²SCAN+rVV10": [0.0, "0.0 to 1.4", 2.6], "rev-vdW-DF2": [0.0, "0.0 to 3.5", 4.4], "optB88-vdW": [0.0, 0.9, "0.0 to 2.2"], "spread": [0.0, 2.6, 4.4]}}, "at_250_C": {"without the inhibitor": "By r²SCAN+rVV10, on W(110) the precursor binds by 3.1 eV and stays, and is assumed to be taken up at every collision, which is an upper limit, as any barrier on its way in is left out. On Si₃N₄ the precursor is taken up by reacting (N–H* + Al(iBu)₃ → N–Al(iBu)₂* + isobutane), at about 10^3 s⁻¹, or at about 10^4 s⁻¹ if the whole molecule, which fills most sites but leaves within a second, is used up at once. On Si₃N₄ that uptake is an empty site's, but most sites hold the whole molecule, and so react at about 10^1 s⁻¹. On Si₃N₄ that reaction may have an easier way than the one that is given, so the rate may be too low. Its calculated uptake is left undecided between the two by r²SCAN+rVV10 and rev-vdW-DF2, but within tenfold on the two by optB88-vdW. It's over 1 s⁻¹ on both by all 3 methods."}}, "run_times": {"about": "Measured hours of all the calculations that this pair draws on, most of which other records share. A card is a GPU.", "programs": ["dft", "dft", "PET-MAD-S 1.6.0", "dft-python", "simple-dftd3 1.7"], "r²SCAN+rVV10": {"core_hours": 2133.2}, "rev-vdW-DF2": {"core_hours": 270.13}, "optB88-vdW": {"core_hours": 273.22}, "HSE06-D3(BJ)": {"core_hours": 36.89, "card_hours": 0.07}, "ωB97M-V": {"core_hours": 74.61, "card_hours": 0.14}, "searches, and other runs": {"core_hours": 766.43, "card_hours": 0.23}}}